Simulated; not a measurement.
{"film": "amorphous GeSe₂", "guest": "Au", "method": "Plane-wave PAW DFT in our DFT code, at Γ, in fixed periodic cells with one added atom of the guest. Many starts were proposed by a learned potential, and r²SCAN found every structure here, with a cutoff of 330 eV, coarse grids and a held total spin. Energies are single points at those structures, with a free spin and the program's search for lower electronic states, in r²SCAN, r²SCAN+rVV10 and PBEsol at 570 eV, and in HSE06 and DD-PBE0 at 510 eV. (The cutoffs are smooth, and the program's warnings quote their upper ends, 10% higher.) Another method may prefer another site, spin or path than r²SCAN's. DD-PBE0 is PBE0 with 1/ε∞ of exact exchange, here 0.18. A full shell with a wide gap was tested for a magnetic state only in r²SCAN. There is no spin–orbit coupling, and no thermal or zero-point term. A cell's highest filled and lowest empty Kohn–Sham levels are given where they lie at the guest, shifted for its images, which can put them outside the gap.", "cells": "The film is modelled by 6 periodic cells, with no surface, which were chosen from 10 for a low energy and a wide gap. First a learned NEP potential quenched them from the melt at a median rate of about 0.5 K/ps under 0.3 GPa, and the learned PET-MAD-S 1.6 annealed those. r²SCAN, in an earlier build of our DFT code, then aged each by keeping whichever of over 100 local disturbances lowered it, and r²SCAN+rVV10 relaxed it to zero stress. This record uses 3 of them. ", "check_against_measurements": "We found no measured energy of solution or charge level to check these against. In As₂Se₃, cells with Cu, Ag or Au are stablest at −1 at mid-gap, while tracers of all three drift as about +1 in the real glass. In HSE06, +1 lies under 0.1 eV higher (4% of the gap or less). The guest's Bader charge is nearly the same at both, so the glass holds the two further electrons. Ten ions' bonds in silica, two silicate glasses and As₂Se₃ were a mean of 3.7% from those in X-ray absorption, and mostly too long, which missed our mark of 3%. The measured ions have compensating charges nearby, which these lack, and six are in a glass of another composition.", "known_errors": "Cells scatter by a median 0.14 eV, and in 10 trials another seed's first search moved the stablest energy by a mean of 0.15 eV (each about 6% of a typical one), and at worst by 0.65 eV. In cells four times as large, 9 energies at charge +1 moved by a mean of 0.02 eV (about 1%), 16 at +2 by 0.10 eV (2%), and 10 at higher charges by 0.25 eV (5%), and at worst by 0.53 eV. About a tenth of charged sites have a potential that is centred away from the guest, and can be further off. VASP's r²SCAN, at the same structures, differed from 21 energies of solution by a mean of 0.04 eV (1.5%). A search twice as hard found a site over 0.1 eV lower for 16 of 81 charges, and ended that much higher for 3. Real films have rarer and deeper sites, and other defects, than a few small cells do, and their density may differ.", "film_alone": {"atoms_in_a_cell": {"Ge": 34, "Se": 68}, "density_g_per_cm3": 4.15, "r²SCAN_permittivity_at_Γ_as_a_median_of_three_cells": {"static": 7.86, "optical": 5.7}, "flaws_summed_over_these_cells": {"Ge with 2 bonds": 5, "Ge with 3 bonds": 3, "Se with 3 bonds": 4, "Se with 1 bonds": 1}}, "definitions": "An energy of solution is that of moving one atom from its own crystal (fcc Au, relaxed in each semilocal method on a dense mesh), or from the vacuum, to the lowest site found in a cell. Any electrons go to or from the middle of that method's gap. A real contact sets another Fermi level, and each eV higher adds the charge × 1 eV, so a negative energy needn't mean that the metal dissolves. A charge is the whole cell's, and needn't be the guest's oxidation state. Its images are corrected by Kumagai and Oba's scheme. Charges from −1 to +3 were tried. A learned potential relaxed over 100 starts in a cell, in its voids and its bonds, and at each charge r²SCAN relaxed the lowest few and some others. The guest replaces no atom, so a slow reaction with the film could end lower. A charge has values only if r²SCAN leaves no loose electron, hole or spin in the film in at least half of the cells, though the film's own bonds may take up or give a pair of electrons. A level under 0 or over the gap lies in a band. Two of the film's atoms count as bonded up to 0.33 Å over their covalent radii's sum, unless both are Si, Ge, B or P and they share two or more N, O or C neighbours. A bond is listed as broken or made only if their distance also changes by over 0.5 Å, and a metal's contacts with metals, Si or Ge aren't listed.", "stablest_charge_at_mid-gap": {"r²SCAN": "−1", "r²SCAN+rVV10": "−1", "PBEsol": "+1", "HSE06": "−1", "DD-PBE0": "−1"}, "its_mean_energy_of_solution_eV": {"from_its_crystal": {"r²SCAN": 0.25, "r²SCAN+rVV10": 0.27, "PBEsol": 0.26}, "from_the_free_atom": {"r²SCAN": -3.18, "r²SCAN+rVV10": -3.55, "PBEsol": -3.47, "HSE06": -2.61, "DD-PBE0": -2.64}}, "references'_moments_μB": {"the_free_atom": 1.0}, "methods_agree_on": {"the_stablest_charge": false, "the_sign_from_its_crystal": true, "the_sign_from_the_free_atom": true}, "by_charge": {"−1": {"mean_from_its_crystal_eV": {"r²SCAN": 0.25, "r²SCAN+rVV10": 0.27, "PBEsol": 0.32}, "mean_from_the_free_atom_eV": {"r²SCAN": -3.18, "r²SCAN+rVV10": -3.55, "PBEsol": -3.42, "HSE06": -2.61, "DD-PBE0": -2.64}, "r²SCAN_lowest_sites": {"cell 1": {"from_its_crystal_eV": 0.37, "charge_correction_in_that_eV": 0.14, "film's_bonds_changed": {"broken": {"Ge–Se": 1}}, "neighbours_Å": "Ge 2.41, Se 2.57, Ge 2.57, Se 2.65", "guest's_Bader_charge_e": -0.19, "cell's_moment_μB": 0, "atoms_within_3.6_Å_of_the_guest_xyz": "Ge -0.83 1.17 -1.94; Se 2.38 0.97 0.05; Ge -2.48 -0.56 0.42; Se -0.72 -2.00 1.59; Se 0.74 -3.00 -1.76"}, "cell 2": {"from_its_crystal_eV": 0.23, "charge_correction_in_that_eV": 0.14, "film's_bonds_changed": {"broken": {"Se–Se": 1}}, "neighbours_Å": "Se 2.40, Se 2.46, Ge 3.12", "guest's_Bader_charge_e": 0.01, "cell's_moment_μB": 0, "atoms_within_3.6_Å_of_the_guest_xyz": "Se -1.77 1.16 1.12; Se 1.40 -1.37 -1.48; Ge 0.51 -3.07 0.27; Se 3.30 0.91 1.02"}, "cell 3": {"from_its_crystal_eV": 0.14, "charge_correction_in_that_eV": 0.16, "film's_bonds_changed": {"broken": {"Se–Se": 1}}, "neighbours_Å": "Se 2.39, Se 2.40", "guest's_Bader_charge_e": -0.01, "cell's_moment_μB": 0, "atoms_within_3.6_Å_of_the_guest_xyz": "Se 1.32 -1.35 1.46; Se -1.27 0.93 -1.81; Ge -1.71 -1.26 -2.49; Ge 3.34 -1.00 0.41; Se -0.37 -3.10 -1.66"}}}, "+1": {"mean_from_its_crystal_eV": {"r²SCAN": 0.4, "r²SCAN+rVV10": 0.4, "PBEsol": 0.26}, "mean_from_the_free_atom_eV": {"r²SCAN": -3.03, "r²SCAN+rVV10": -3.41, "PBEsol": -3.47, "HSE06": -2.5, "DD-PBE0": -2.52}, "r²SCAN_lowest_sites": {"cell 1": {"from_its_crystal_eV": 0.49, "charge_correction_in_that_eV": 0.15, "film's_bonds_changed": {"broken": {"Ge–Se": 1}}, "neighbours_Å": "Se 2.46, Ge 2.48, Ge 2.49, Se 2.53, Se 3.11", "guest's_Bader_charge_e": -0.11, "cell's_moment_μB": 0, "atoms_within_3.6_Å_of_the_guest_xyz": "Se -2.36 0.66 -0.27; Ge 0.69 2.32 0.50; Ge -0.39 -2.36 -0.68; Se 2.43 -0.60 0.38; Se -0.63 -0.45 3.01"}, "cell 2": {"from_its_crystal_eV": 0.52, "charge_correction_in_that_eV": 0.1, "film's_bonds_changed": {"broken": {"Ge–Se": 1, "Se–Se": 1}, "made": {"Ge–Se": 1}}, "neighbours_Å": "Se 2.45, Se 2.48, Ge 2.61", "guest's_Bader_charge_e": -0.01, "cell's_moment_μB": 0, "atoms_within_3.6_Å_of_the_guest_xyz": "Se -1.94 1.06 1.07; Se 1.78 -0.68 -1.59; Ge -0.19 -2.54 0.54; Ge 3.26 -0.62 0.20"}, "cell 3": {"from_its_crystal_eV": 0.18, "charge_correction_in_that_eV": 0.15, "film's_bonds_changed": {"broken": {"Ge–Se": 1}}, "neighbours_Å": "Ge 2.44, Se 2.47, Se 2.52, Se 2.69", "guest's_Bader_charge_e": 0.02, "cell's_moment_μB": 0, "atoms_within_3.6_Å_of_the_guest_xyz": "Ge -1.18 2.02 0.70; Se -1.95 -1.36 0.64; Se 1.77 1.48 -1.03; Se 1.19 -2.06 -1.27; Se 2.25 -0.40 2.33; Se -2.71 -1.28 -1.57; Ge 3.33 0.74 0.50"}}}, "+3": {"mean_from_its_crystal_eV": {"r²SCAN": 2.4, "r²SCAN+rVV10": 2.42, "PBEsol": 1.97}, "mean_from_the_free_atom_eV": {"r²SCAN": -1.03, "r²SCAN+rVV10": -1.4, "PBEsol": -1.76, "HSE06": -0.75, "DD-PBE0": -0.77}, "r²SCAN_lowest_sites": {"cell 1": {"from_its_crystal_eV": 2.36, "charge_correction_in_that_eV": 1.12, "film's_bonds_changed": {"broken": {"Ge–Se": 1}, "made": {"Ge–Se": 1}}, "neighbours_Å": "Se 2.48, Se 2.51, Se 2.55", "guest's_Bader_charge_e": 0.03, "cell's_moment_μB": 0, "atoms_within_3.6_Å_of_the_guest_xyz": "Se -2.35 -0.33 0.71; Se 1.97 -1.31 0.84; Se 0.70 1.97 -1.47; Ge 0.71 -1.93 2.81; Ge 0.27 3.49 0.34; Ge -3.10 1.82 0.10"}, "cell 2": {"from_its_crystal_eV": 2.86, "charge_correction_in_that_eV": 1.19, "film's_bonds_changed": {"made": {"Ge–Se": 1}}, "neighbours_Å": "Se 2.45, Se 2.46", "guest's_Bader_charge_e": 0.07, "cell's_moment_μB": 0, "atoms_within_3.6_Å_of_the_guest_xyz": "Se 2.20 0.09 1.08; Se -2.31 0.09 -0.84; Se 0.65 -3.14 0.78; Se 1.44 -0.98 -2.93; Ge -1.52 -1.43 -2.71; Se -0.06 3.31 -0.97; Ge -1.80 2.17 -2.05"}, "cell 3": {"from_its_crystal_eV": 1.97, "charge_correction_in_that_eV": 0.87, "film's_bonds_changed": {"broken": {"Ge–Se": 1}, "made": {"Ge–Se": 1, "Se–Se": 1}}, "neighbours_Å": "Ge 2.40, Se 2.54, Se 2.90", "guest's_Bader_charge_e": -0.09, "cell's_moment_μB": 0, "atoms_within_3.6_Å_of_the_guest_xyz": "Ge 1.85 -0.34 1.48; Se -1.78 -0.08 -1.81; Se -0.48 2.79 0.64; Se 1.15 -2.08 -2.09; Se -2.94 0.36 1.72; Ge 1.81 2.97 -0.12; Se 2.65 1.56 -1.85"}}}}, "charges_with_no_value": {"0": "In r²SCAN much of the spin lies in the film, away from the guest, in most or all of the cells.", "+2": "In r²SCAN a hole lies in the film, or in a new bond between its anions, in most or all of the cells."}, "doubts": ["Some of these results are doubtful; see the notes after them."], "notes_on_the_results": {"doubts": ["No lower charge than the stablest was tried.", "At charge −1 in cell 1, the guest binds to or undoes a flaw of the cell's own (Ge with 2 bonds), which may hold some of the charge, and may be rarer in a real film.", "At charge −1 in cell 1, the film ends 0.15 eV lower in r²SCAN once the guest is taken out again, and that gain isn't counted.", "At charge −1 in cell 2, the guest binds to or undoes a flaw of the cell's own (Ge with 2 bonds, Ge with 3 bonds), which may hold some of the charge, and may be rarer in a real film.", "At charge +1 in cell 1, the guest binds to or undoes a flaw of the cell's own (Ge with 2 bonds, Ge with 3 bonds), which may hold some of the charge, and may be rarer in a real film.", "At charge +1 in cell 2, the guest binds to or undoes a flaw of the cell's own (Ge with 2 bonds, Ge with 3 bonds), which may hold some of the charge, and may be rarer in a real film.", "At charge +1 in cell 3, the guest binds to or undoes a flaw of the cell's own (Se with 1 bonds), which may hold some of the charge, and may be rarer in a real film.", "At charge +3 in cell 1, the guest binds to or undoes a flaw of the cell's own (Ge with 2 bonds, Se with 3 bonds), which may hold some of the charge, and may be rarer in a real film.", "At charge +3 in cell 2, the guest binds to or undoes a flaw of the cell's own (Ge with 3 bonds), which may hold some of the charge, and may be rarer in a real film.", "At charge +3 in cell 3, the guest binds to or undoes a flaw of the cell's own (Ge with 3 bonds, Se with 1 bonds), which may hold some of the charge, and may be rarer in a real film."]}, "run_times": ["the guest's starting places, by geometry alone, 3 runs: 7 to 10 s each on 4 vCPUs (AMD EPYC 9755).", "relaxations with a learned potential, and not DFT, 30 runs (103 atoms): 3 to 18 s each on one shared H100.", "relaxations at each charge, in r²SCAN at the searches' cutoff, in our DFT code, 3 runs (103 atoms): 137 to 222 s each on one H100.", "single points in r²SCAN, then r²SCAN+rVV10, then PBEsol, with the search for lower states, in our DFT code, 12 runs (102 to 103 atoms): 239 to 813 s each on 8 vCPUs (AMD EPYC, AMD EPYC 9755).", "single points in HSE06, then DD-PBE0, with the search for lower states, in our DFT code, 3 runs (102 atoms): 45 to 49 s each on one H200.", "relaxations at each charge, in r²SCAN at the searches' cutoff, in our DFT code, 2 runs (103 atoms): 811 to 1,342 s each on 4 vCPUs (AMD EPYC 9755).", "single points in HSE06, then DD-PBE0, with the search for lower states, in our DFT code, 9 runs (103 atoms): 53 to 59 s each on one H100.", "relaxations of the film with the guest taken out, in r²SCAN at the searches' cutoff, in our DFT code, 3 runs (102 atoms): 612 to 874 s each on 4 vCPUs (AMD EPYC 9755).", "single points in r²SCAN, with the search for lower states, in our DFT code, 2 runs (102 atoms): 167 to 389 s each on 8 vCPUs (AMD EPYC 9755).", "the free atom in r²SCAN, in our DFT code (1 atoms): 26 s on 8 vCPUs (AMD EPYC).", "the free atom in r²SCAN+rVV10, in our DFT code (1 atoms): 33 s on 8 vCPUs (AMD EPYC).", "the free atom in PBEsol, in our DFT code (1 atoms): 16 s on 8 vCPUs (AMD EPYC).", "the free atom in HSE06, in our DFT code (1 atoms): 22 s on 8 vCPUs (AMD EPYC).", "the free atom in DD-PBE0, in our DFT code (1 atoms): 49 s on 8 vCPUs (AMD EPYC 9755).", "the guest's own crystal, relaxed in r²SCAN, in our DFT code (1 atoms): 10 s on 8 vCPUs (AMD EPYC).", "the guest's own crystal, relaxed in r²SCAN+rVV10, in our DFT code (1 atoms): 11 s on 8 vCPUs (AMD EPYC).", "the guest's own crystal, relaxed in PBEsol, in our DFT code (1 atoms): 8 s on 8 vCPUs (AMD EPYC)."]}